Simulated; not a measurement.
{"formula": "ScAlO3", "space_group": "Pnma", "property": "point defect", "of": {"defect": "interstitial Sc"}, "method": {"name": "r²SCAN supercell at one k-point, searched from several starting structures in PBEsol, corrected for its size, and set against HSE06's band edges", "program": "VASP 6.6.1, with our DFT code for the band edges and the permittivity, and pydefect 0.10.1 for the correction", "known_error": "This sort of defect wasn't checked systematically, but donors' levels deeper than 0.1 eV were 0.4 eV from measured ones on average, and anion vacancies' 0.6 eV; formation energies were 0.5 eV off for Schottky and Frenkel pairs, nearly all in halides, and a like calculation of neutral oxygen vacancies was 0.8 eV off."}, "notes": ["Charges from +3 to +1 were calculated, in a supercell of 80 atoms whose images lie 9.9 Å apart. There, at one mean-value k-point, away from Γ, VASP relaxed 19 defect structures with PBEsol, and then, with r²SCAN, the best at each charge that the defect held. A relaxation stops, often at its first step in the second functional, once it is predicted to gain under 4 meV more in the first or 8 meV in the second, and that gain is counted. One that runs out of steps may have up to 50 meV left. The size correction (after Kumagai and Oba) uses a static permittivity of 16 to 20 by axis.", "The remaining notes are on the crystal's structure and ground state.", "The gap in r²SCAN is typically 20 to 30% too narrow, by our tests."], "caution": "Some of these results are doubtful; see the notes after them.", "values": {"host_band_gap_eV": 6.57, "stable_charges": [3, 2, 1, 0], "further_charges_may_be_stable": true, "transition_levels": [{"charges": "+3/+2", "above_valence_band_eV": 4.68, "below_conduction_band_eV": 1.89}, {"charges": "+2/+1", "above_valence_band_eV": 4.89, "below_conduction_band_eV": 1.68}, {"charges": "+1/0", "above_valence_band_eV": null, "below_conduction_band_eV": null}], "formation_energy_with_fermi_level_at_valence_band_top_eV": {"+3": -5.38, "+2": -0.7, "+1": 4.19, "0": null}, "formation_energy_with_fermi_level_in_mid_gap_eV": 4.47, "growth_for_these_energies": {"favours_the_defect": "most", "chemical_potentials_from_elements_at_0_K_eV": {"Sc": -1.51}, "in_equilibrium_with": ["the phases into which the crystal would decompose, in its place", "solid Sc₃AlO₆ from Alexandria", "solid ScAl₃ from the Materials Project"]}, "opposite_growth": {"chemical_potentials_from_elements_at_0_K_eV": {"Sc": -8.0}, "in_equilibrium_with": ["the phases into which the crystal would decompose, in its place", "O₂ gas at 1000 K and 1 bar", "solid Al₂O₃ from the Materials Project"], "adds_to_formation_energy_eV": 6.48}, "unpaired_electrons": {"+3": 0, "+2": 1, "+1": 0}}, "structure": {"cell": {"a": 5.223, "b": 7.211, "c": 4.929}, "sites": [["Sc", "4c", 0.0695, 0.25, 0.4784], ["Al", "4a", 0, 0, 0], ["O", "4c", 0.4555, 0.25, 0.6208], ["O", "8d", 0.1947, 0.5617, 0.6915]], "relaxed_in": "r²SCAN", "starting_structure": "a measured one from the Crystallography Open Database"}, "ground_state": {"method": "r²SCAN", "program": "our DFT code", "energy_above_hull_meV_per_atom": 15, "magnetic_order": "none"}, "notes_on_the_results": {"notes": ["Aligned by the mean electrostatic potential, HSE06's valence-band top lies 0.77 eV below r²SCAN's, and its conduction-band bottom 0.59 eV above r²SCAN's, whose gap is 5.22 eV with the supercell's settings. Unless it is said below, a deep level stays put while those edges move, so its depth changes by that edge's shift.", "The level (+1/0) isn't settled: at a charge of 0, its electron might trap itself in so polar a crystal, and no distortion that would trap it was calculated. It isn't known whether the defect can turn negative.", "At a charge of +3, it has 6 O at 2.01 to 2.11 Å, and one Al atom has moved 3.1 Å away from it. At a charge of +2, with one unpaired electron and 70% of the atoms' spin on one Sc, it has 6 O at 2.01 to 2.07 Å, and one Al atom has moved 3.0 Å away from it. At a charge of +1, it has 6 O at 1.92 to 2.31 Å and 1 Sc at 2.32 Å, and one Sc atom has moved 0.9 Å away from it.", "These energies put the crystal 15 meV per atom above its competing phases of other formulas, which is within the functional's error, so it is taken as level with them, which narrows the chemical potentials' range or fixes them. From its element at 0 K, whatever else that would form, it costs 1.51 eV less.", "At a charge of +2 the defect can capture a hole from the valence-band top, which frees 4.68 eV. Its luminescence isn't settled, since the defect has no clear centre, which the size correction needs for a change of charge with the atoms held, so these numbers are only for information. The atoms then move, and give 1.08 eV to phonons, so the emission peaks at 3.60 eV. Of that relaxation, 0.27 eV is the correction for the cell's size, mostly for the ions' polarisation beyond it. The motion and its forces are only those within the cell. By the forces that set off that motion, the phonons' mean energy is 69 meV, and so the Huang–Rhys factor is 16. That makes the band 0.64 eV wide at half its height in the cold, and 0.69 eV at 300 K. The two states' parabolas cross 3.0 eV up, which is the classical barrier to capture without light. Any error in HSE06's gap passes into these energies. Stiff modes rule the phonons' mean energy, so the Huang–Rhys factor is a lower bound. The hole is taken from its band's edge, though by this method it first traps itself in this crystal, by 0.43 eV, which would lower the zero-phonon line by as much. In our tests in GaN, this method's emission peaks were 0.15 to 0.9 eV too low.", "Where Sc has a partly filled d or f shell, its levels are less sure, since r²SCAN misplaces such a shell. At charges of +3 and +1, six of the structures began with this Sc exchanged with a nearby Al. Low-lying results were relaxed at neighbouring charges too. The promising ones were relaxed with r²SCAN too, and were to count only where they lay over 0.05 eV below the best other structure. In VASP's runs with r²SCAN, those led to a lower structure than the rest of the search did, by 1.34 eV at +3 and 0.31 eV at +2. At +3 and +2 this Sc has taken the place of one Al, and lies 0.01 Å from that site. So the defect is there really Sc on Al's site, with an interstitial Al 3.02 to 3.11 Å away. At +3 that Al has 4 O at 1.66 to 1.77 Å. No barrier between the forms was calculated, so a higher one may persist, with other levels. Not every stable charge has that form, and a level between two forms holds only in equilibrium, since the atoms have to change places. Once this Sc has the site of one Al, and that atom lies about 3.2 Å away or more, the two are taken as separate defects, and aren't counted here. Those may together cost less.", "Where this defect's charge is +3 or +2, an atom has left its site, or a carrier lies some way off, so the defect has no clear centre. The size correction's point charge is then put at whichever of several places, among the defect's parts, makes the correction largest. One point charge describes so extended a defect only roughly, so those energies and their levels are less sure.", "These further numbers aren't settled. With a calculated band mass of 3.2 free-electron masses, a hydrogen-like model would bind the electron at a charge of 0 by roughly 0.13 eV.", "These numbers aren't settled, and are only for information. With the Fermi level at the valence-band top, the formation energy came out at 10.63 eV or less at a charge of 0. A bound isn't a run's energy, but that of the next charge with a weakly bound carrier added.", "O₂ is taken as no richer than at 1000 K and 1 bar, and all else is at 0 K. With the Fermi level less than 1.79 eV above the valence-band top its energy is below zero, so it would form until it had pushed the Fermi level back.", "The size correction reaches 1.7 eV, so the energy at a charge of +3 is less sure. The charge +2 is stable by only 0.10 eV, which is within this method's error, so it may not be stable at all. Each charge's spin was chosen in PBEsol, at a k-point that splits degenerate levels, so a higher one may be the true one. Only its likeliest places were calculated, so a lower one may have been missed. Only the nearest neighbours are listed, so longer bonds may be left out. HSE06 often makes so wide a gap too narrow, by a few tenths of an eV or, in the widest, by over 2 eV, so levels may lie further from one edge or both than is given, and one just inside the true gap may be missed. The edges' error also passes into the formation energies of charged states, and of those with a shallow or localised carrier."]}, "run_times": {"this_property": ["Our DFT code, r²SCAN single point (20 atoms, 72 k-points): 7 s on 4 vCPUs (AMD EPYC).", "Our DFT code, HSE06 single point with band energies (20 atoms, 36 k-points, bands at 4 k-points): 47 s on 16 vCPUs (AMD EPYC).", "Our DFT code, r²SCAN single point with band energies (20 atoms, 96 k-points, bands at 4 k-points): 13 s on 4 vCPUs (AMD EPYC).", "Our DFT code, r²SCAN DFPT Γ-point phonons, permittivity and Born charges with their ground state (20 atoms, 72 k-points, further k-points of its own for the field's response): 28 s on 16 vCPUs (AMD EPYC).", "pydefect, finite-size charge corrections, 26 runs: 2 to 4 s each on 4 vCPUs, summing to 66 s.", "Its runs, timed or not, include those on the perfect crystal, and any on an element, but not those behind its hull of competing phases."]}}